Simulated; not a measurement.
{"step": "Si–H → H in one of that atom's back bonds", "site": "a dangling bond on Si, backed by two Ge and one Si", "place": "0.6 Å into the Si₀.₇₅Ge₀.₂₅ from interface 4, the lower (001) face of Si₀.₇₅Ge₀.₂₅ under SiO₂", "stack": "HfO₂/SiO₂ on Si₀.₇₅Ge₀.₂₅(001)", "series": ["H that leaves one passivated site, to end in a back bond (at H116, a dangling bond on Si, backed by two Ge and one Si) in a stack of HfO₂/SiO₂ on Si₀.₇₅Ge₀.₂₅(001), by the charge", "the step X–H → H in one of that atom's back bonds (X is the site's own atom), at the dangling bonds in a stack of HfO₂/SiO₂ on Si₀.₇₅Ge₀.₂₅(001)", "X–H → H in one of that atom's back bonds (X is the site's own atom), at the dangling bond that H116 leaves in a stack of HfO₂/SiO₂ on Si(001), and in stacks of the same bonding, by the channel's share of Ge"], "model": "The clean cell has 289 atoms and is 10.9 × 10.9 Å in the plane. It repeats 16 Å of Si₀.₇₅Ge₀.₂₅, 6 Å of amorphous SiO₂, 10 Å of amorphous HfO₂ and 6 Å of amorphous SiO₂, with no vacuum. The cell is a periodic stack of 16 Å of Si₀.₇₅Ge₀.₂₅(001), at Si's r²SCAN lattice in the plane, and 10 Å of amorphous HfO₂, of about 9.5 g/cm³, with 6 Å of amorphous SiO₂ between them on each side. The alloy is ordered, and its outermost plane on each face is all Si. The channel's two faces have 24 Si–O and 4 Si–H bonds, and 2 Si–Si between their own atoms. The film has just enough oxygen to close every shell. The learned potentials NEP89 and PET-MAD melted the film and cooled it over about 160 ps, with restraints that kept the faces' chosen bonds, the layers and a small dipole, and kept it from crystallising. It was chosen from several such quenches for a clean gap and a weak field in the channel, in r²SCAN, as HfO₂/SiO₂ on Si(001), whose elements were then changed. r²SCAN made and undid 12 defects in it, to let it settle, and relaxed its atoms and its period. A real interface has many local structures, and this is only one model.", "method": "Plane-wave PAW DFT in our DFT code, with waves that fade out about a cutoff of 510 eV and end at 561, the one k-point (¼, ¼, ¼) and 0.01 eV of Gaussian smearing. A model of springs sketched routes for this step, with its possible partners and the sides from which they meet. PET-MAD and another learned potential followed those, and proposed 4 routes. The meta-GGA r²SCAN took a single point at each one's top, and relaxed the ends of each, with all atoms free in a fixed lattice. It ran a climbing-image nudged elastic band of five inner images on 1 of them. The screened hybrid HSE06 then relaxed that route's ends and band again. The values in the double range-separated hybrid HISS are single points on HSE06's structures. The values in the GGA RPBE are single points on r²SCAN's structures. The periodic images of each stage's fitted dipole are removed by this study's own model of layered dielectrics. Every functional's start, top and end were solved with a search for lower electronic states. This is one step at one site of one model, and another mechanism can be lower. The energies have no vibrations, tunnelling or temperature.", "known_errors": "Against 10 measured activation energies of H₂'s reaction with dangling bonds and of the H's loss, with zero-point terms, HSE06 was 0.35 eV off on average (16% of their size). That missed our marks, but beat predicting no change between like cases. The others' mean misses were: HISS 0.36 eV (17%), r²SCAN 0.39 eV (18%). At the Si and Ge of a channel, its barriers counted from H₂ in the gas were on average 0.33 eV too low (21%), and its energies to free an H atom 0.48 eV too high (18%). Some of the measured barriers count from H₂ dissolved in the oxide, which could move that first error by 0.1 eV (6%) either way. Those are all in Si, SiGe, SiC or SiO₂, and no other material's, passivant's or step's energy was checked. In 162 cases drawn at random, a wider search from another seed found a top over 0.1 eV lower in r²SCAN for 11, by up to 1.05 eV (65% of its barrier). In 124 cases, VASP's r²SCAN barrier on the same structures differed by 0.01 eV on average (0.9%).", "conventions": "The reaction energy is the end's less the start's. Each is this route's own local minimum, with the reactants or the products side by side, and their lowest form can lie well under it. Atoms keep their numbers in the clean stack, but for added ones and the site's own H, which follow those, and z runs across the layers. Each near atom is given in one periodic image, so a bond may cross the cell's edge. An IAO charge is an atom's charge in our DFT code's intrinsic atomic orbitals.", "bonds_in_HSE06": {"broken": ["Si5–Si6"], "formed": ["Si5–H290"]}, "barrier_eV": {"HSE06": 1.56, "HISS": 1.73, "r²SCAN": 1.48, "RPBE": 1.38}, "reverse_barrier_eV": {"HSE06": 0.22, "HISS": 0.27, "r²SCAN": 0.21, "RPBE": 0.21}, "reaction_energy_eV": {"HSE06": 1.34, "HISS": 1.46, "r²SCAN": 1.27, "RPBE": 1.17}, "agreement_of_the_functionals": {"spread_of_the_barrier": "0.35 eV, or 22% of HSE06's barrier", "all_give_the_reaction_energy_one_sign": true}, "paths": {"HSE06": {"distance_along_it_angstrom": [0.0, 0.47, 0.92, 1.4, 1.9, 2.33, 2.8], "uncorrected_energy_eV": [0.0, 0.08, 0.35, 1.06, 1.56, 1.42, 1.34], "lengths_angstrom": {"Si5–Si6": [2.41, 2.37, 2.36, 2.53, 2.88, 3.13, 3.28], "Si5–H290": [3.33, 3.06, 2.69, 2.23, 1.91, 1.68, 1.61]}}, "r²SCAN": {"distance_along_it_angstrom": [0.0, 0.48, 0.95, 1.38, 1.87, 2.31, 2.77], "uncorrected_energy_eV": [0.0, 0.09, 0.39, 1.02, 1.48, 1.34, 1.27], "lengths_angstrom": {"Si5–Si6": [2.41, 2.38, 2.38, 2.56, 2.92, 3.15, 3.29], "Si5–H290": [3.34, 3.07, 2.65, 2.28, 1.95, 1.7, 1.63]}}}, "hydrogen's_vibrations_in_r²SCAN": {"moving_atoms_with_all_others_held": ["H290"], "harmonic_modes_per_cm": {"start": [584, 610, 2250], "top": ["381i", 573, 1979], "end": [578, 695, 1656]}, "zero_point_energy_to_add_eV": {"barrier": {"H": -0.055, "D": -0.039}, "reverse_barrier": {"H": -0.023, "D": -0.017}, "reaction_energy": {"H": -0.032, "D": -0.023}}}, "rates": {"about": "Estimates as (kT/h) exp(−barrier/kT), with any zero-point term above, and with no entropy or tunnelling. They are for atoms that already lie as at that end, so the supply of a reactant isn't in them. A barrier under 0.15 eV has none, nor has a path with no top between its ends, or an end that is held or that lies over a dip. The isotope ratio is from the harmonic partition functions of the modes above. An error of 0.1 eV is a factor of 18 at 125 °C, and of 6 at 400 °C.", "forward at 125 °C": {"log10_per_second": {"HSE06": -6.1, "HISS": -8.3, "r²SCAN": -5.1, "RPBE": -3.9}, "spread_in_decades": 4.4, "rate_over_that_with_D_for_every_moving_H": 1.8}, "forward at 400 °C": {"log10_per_second": {"HSE06": 1.9, "HISS": 0.6, "r²SCAN": 2.5, "RPBE": 3.2}, "spread_in_decades": 2.6, "rate_over_that_with_D_for_every_moving_H": 1.6}, "reverse at 125 °C": {"log10_per_second": {"HSE06": 10.4, "HISS": 9.8, "r²SCAN": 10.6, "RPBE": 10.6}, "spread_in_decades": 0.8, "rate_over_that_with_D_for_every_moving_H": 1.4}, "reverse at 400 °C": {"log10_per_second": {"HSE06": 11.7, "HISS": 11.3, "r²SCAN": 11.7, "RPBE": 11.7}, "spread_in_decades": 0.4, "rate_over_that_with_D_for_every_moving_H": 1.4}}, "electrons_in_HSE06": {"gap of Si₀.₇₅Ge₀.₂₅, eV": 0.91, "start": {"iao_charges": {"H290": -0.08, "Si6": 0.11, "Si5": 0.58}}, "top": {"iao_charges": {"H290": -0.06, "Si6": -0.02, "Si5": 0.66}, "localised orbitals over the valence edge of Si₀.₇₅Ge₀.₂₅": [{"eV": -0.61, "spin": "both", "filling": 1.0, "largest_shares": {"Si6": 0.27, "Si5": 0.09, "H290": 0.07, "Ge16": 0.04}}]}, "end": {"iao_charges": {"H290": -0.14, "Si6": 0.02, "Si5": 0.78}, "localised orbitals over the valence edge of Si₀.₇₅Ge₀.₂₅": [{"eV": -0.62, "spin": "both", "filling": 1.0, "largest_shares": {"Si6": 0.26, "Ge16": 0.07, "Ge9": 0.07}}]}}, "ends_in_HSE06": {"start": [{"atom": "H290", "bonds_angstrom": {"Si6": 1.474}}, {"atom": "Si6", "bonds_angstrom": {"H290": 1.474, "Ge16": 2.358, "Ge9": 2.362, "Si5": 2.405}, "bond_angles_degrees": [104.9, 105.7, 109.0, 109.1, 111.2, 116.2]}, {"atom": "Si5", "bonds_angstrom": {"O115": 1.643, "Si14": 2.323, "Si13": 2.35, "Si6": 2.405}, "bond_angles_degrees": [102.9, 104.6, 104.8, 111.7, 114.7, 118.3]}], "end": [{"atom": "H290", "bonds_angstrom": {"Si5": 1.614, "Si6": 1.703}, "bond_angles_degrees": [163.3]}, {"atom": "Si6", "bonds_angstrom": {"H290": 1.703, "Ge16": 2.391, "Ge9": 2.395}, "bond_angles_degrees": [94.0, 94.2, 97.9]}, {"atom": "Si5", "bonds_angstrom": {"H290": 1.614, "O115": 1.624, "Si14": 2.305, "Si13": 2.335}, "bond_angles_degrees": [101.2, 102.4, 107.1, 108.5, 115.8, 119.6]}]}, "near_atoms_in_HSE06_angstrom": {"start": {"H290": [1.03, 1.01, -0.3], "Si6": [0.54, 0.58, 1.02], "Si5": [-1.1, -1.19, 1.02], "O161": [-0.86, -0.12, -2.23], "O115": [-1.54, -1.83, -0.43], "Si131": [0.33, 0.82, -2.76], "Si185": [-1.85, -1.38, -1.93], "O276": [1.85, 0.27, -2.41], "O213": [-0.03, 2.29, -2.22], "Ge9": [2.36, -0.24, 2.29], "Ge16": [-0.3, 2.4, 2.26], "O111": [3.1, -1.36, -0.6], "Si13": [-2.92, -0.22, 2.14], "Si14": [-0.08, -2.94, 2.16], "Si243": [3.19, -0.66, -2.05], "O117": [-1.79, 3.38, -0.53], "O152": [-3.46, -1.05, -1.99], "Si257": [-1.17, 3.44, -2.03], "Si21": [-1.68, 1.1, 3.66], "Si1": [3.89, -1.25, 0.85], "Si22": [1.17, -1.7, 3.69], "Si7": [-1.39, 4.0, 0.93], "O113": [4.08, 3.26, -0.58], "Ge23": [-1.58, -4.26, 3.49]}, "top, those over 0.1 Å from the start": {"H290": [0.0, 0.0, 0.0], "Si6": [0.88, 0.92, 0.85]}, "end, those over 0.1 Å from the start": {"H290": [-0.22, -0.18, 0.62], "Si6": [0.98, 1.03, 0.67], "Si5": [-1.25, -1.35, 1.03], "O115": [-1.65, -1.95, -0.43]}}, "other_routes_in_r²SCAN": ["Its end relaxed to the start's bonds, or most of the way.", "Its end relaxed to the start's bonds, or most of the way."], "run_times": ["r²SCAN relaxation in our DFT code (289 atoms): 197 s on 16 vCPUs (AMD EPYC).", "r²SCAN single point with a search for lower states in our DFT code, 4 runs (289 atoms): 242 to 872 s each on 32 vCPUs (AMD EPYC, Intel Xeon).", "sketches of the reaction's routes from a model of springs: 3 s on 2 vCPUs (AMD EPYC).", "searches for saddles and their ends with a learned potential, and not DFT (289 atoms): 10 s on one shared H100.", "r²SCAN single point in our DFT code, 4 runs (289 atoms): 93 to 233 s each on 16 vCPUs (AMD EPYC, AMD EPYC 9755, Intel Xeon).", "r²SCAN relaxation of a reaction's end in our DFT code, 7 runs (289 atoms): 129 to 302 s each on 16 vCPUs (AMD EPYC, Intel Xeon).", "search of the reaction's routes with the learned potential PET-MAD (289 atoms): 593 s on 16 vCPUs (AMD EPYC).", "r²SCAN relaxation of a reaction's end in our DFT code (289 atoms): 15 s on one H100.", "r²SCAN elastic band in our DFT code (289 atoms): 1,128 s on 32 vCPUs (Intel Xeon).", "HSE06 relaxation in our DFT code (289 atoms): 642 s on 32 vCPUs (AMD EPYC).", "HSE06 single point with a search for lower states in our DFT code (289 atoms): 87 s on one H200.", "HSE06 relaxation of a reaction's end in our DFT code, 2 runs (289 atoms): 425 to 887 s each on 32 vCPUs (Intel Xeon).", "HSE06 elastic band in our DFT code (289 atoms): 3,778 s on 60 vCPUs (AMD EPYC).", "HSE06 single point with a search for lower states in our DFT code, 3 runs (289 atoms): 79 to 82 s each on one H100.", "HISS single point with a search for lower states in our DFT code, 4 runs (289 atoms): 100 to 141 s each on one H100.", "RPBE single point with a search for lower states in our DFT code, 4 runs (289 atoms): 91 to 367 s each on 32 vCPUs (AMD EPYC, AMD EPYC 9755, Intel Xeon).", "r²SCAN displacements of hydrogen in our DFT code, 3 runs (289 atoms): 658 to 1,378 s each on 16 vCPUs (AMD EPYC 9755, Intel Xeon)."]}